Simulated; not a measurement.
{"material": "Na(110) on Sr-ended SrSnO₃(010) (orthorhombic perovskite structure)", "family": "metal films on ceramics with which they would react", "design": {"metal": "Na(110)", "substrate": "SrSnO3(010):Sr"}, "interface": "Na(110) on Sr-ended SrSnO₃(010) (orthorhombic perovskite structure)", "metal_structure": "bcc", "model": "A clean film on a clean face, at 0 K. It is strained to a common cell with at least six of its atoms to a layer, and never to a smaller one or a multiple of that, even where the two lattices match, so it usually meets the face at many different sites. The work of adhesion is the work to part them, or twice the metal's surface energy if that is less. The contact angle follows from it by the Young–Dupré equation.", "method": "r²SCAN+rVV10 with PAW at 450 eV, in the DFT code. The learned potential PET-MAD searched for the face's reconstruction and the film's placing, and DFT relaxed the lowest that it found, with the ceramic's lower half held and the film's outer layers rigid. There is no dipole correction. Each material's crystal and surface energy, and an insulator's band edges, were calculated once beforehand, and aren't among this design's timed runs.", "check_against_measurements": {"summary": "This method failed its check. On 45 pairs that would react, changes in the work of adhesion were 1.3 J/m² from those of liquid drops, mostly read at second hand, where 0.45 was allowed and predicting none gives 0.94. Under half of the large changes had the right sign. The drops' works were divided by 0.78, for temperature. A real drop lies on the products of its reaction, while this film lies on the unreacted crystal. The angle was not scored, and the height and any barrier are unchecked.", "properties": {}}, "warnings": ["This face's ending names its highest atoms, or an ionic crystal's highest cation, which needn't make up its whole outer plane.", "A barrier below about 1 eV may be no barrier at all, since r²SCAN's Fermi level stops near its own conduction edge, which lies up to 0.8 eV below HSE06's."], "caution": "Some of these results are doubtful; see the notes after them.", "work_of_adhesion_J_per_m2": 0.53, "work_to_part_J_per_m2": 0.61, "work_to_part_before_sides_relax_J_per_m2": 0.78, "work_to_part_by_PET_MAD_J_per_m2": 0.57, "contact_angle_degrees": 0, "metal_surface_energy_J_per_m2": 0.26, "ceramic_surface_energy_mean_of_both_faces_J_per_m2": 1.5, "first_layer_above_highest_ceramic_atom_angstrom": 2.69, "first_layer_to_nearest_ceramic_atom": {"Na–Sr": {"least_angstrom": 3.55, "mean_angstrom": 3.78}, "Na–O": {"least_angstrom": 2.23, "mean_angstrom": 2.92}, "Na–Sn": {"least_angstrom": 4.26, "mean_angstrom": 4.88}}, "in_the_top_angstrom_of_a_cell_of_the_bare_face": "2 O and 2 Sr", "area_angstrom2": 97.8, "film_principal_strains": [0.0162, -0.0402], "angle_as_laid_between_film_shortest_in_plane_bond_and_face_shortest_repeat_degrees": 36.8, "k_mesh": [5, 2, 1], "electron_barrier_with_HSE06_edges_eV": 0.04, "ceramic_HSE06_gap_on_its_mesh_eV": 3.64, "barrier_range_over_the_middle_atoms_eV": 0.59, "barrier_definition": "The bulk's HSE06 conduction edge, lined up on the electrostatic potential at the slab's middle atoms, less the slab's r²SCAN+rVV10 Fermi level. The range is the span of those atoms' line-ups. That span is between single sites of a thin, relaxed slab, and isn't the mean's error. In 173 test designs the innermost atoms alone moved the mean by at most about 0.25 eV.", "bulk_HSE06_and_r2SCAN_edges_seconds_on_16_CPUs": 79, "crystals": ["SrSnO₃ is indexed in Pnma, with a = 5.713 Å, b = 8.066 Å, c = 5.703 Å, as DFT relaxed it. It started from the Crystallography Open Database's entry 9014162, which PET-MAD relaxed first."], "structure_relaxed_by_PET_MAD": {"cell_angstrom": [[0.0, 5.713, 0.0], [-17.11, 0.0, 0.0], [0.0, 0.0, 37.268]], "elements": ["Sr", "Sr", "Sr", "Sr", "Sr", "Sr", "O", "O", "O", "O", "O", "O", "O", "O", "O", "O", "O", "O", "Sn", "Sn", "Sn", "Sn", "Sn", "Sn", "O", "O", "O", "O", "O", "O", "Sr", "Sr", "Sr", "Sr", "Sr", "Sr", "O", "O", "O", "O", "O", "O", "O", "O", "O", "O", "O", "O", "Sn", "Sn", "Sn", "Sn", "Sn", "Sn", "O", "O", "O", "O", "O", "O", "Sr", "Sr", "Sr", "Sr", "Sr", "Sr", "O", "O", "O", "O", "O", "O", "O", "O", "O", "O", "O", "O", "Sn", "Sn", "Sn", "Sn", "Sn", "Sn", "O", "O", "O", "O", "O", "O", "Sr", "Sr", "Sr", "Sr", "Sr", "Sr", "O", "O", "O", "O", "O", "O", "O", "O", "O", "O", "O", "O", "Sn", "Sn", "Sn", "Sn", "Sn", "Sn", "O", "O", "O", "O", "O", "O", "Na", "Na", "Na", "Na", "Na", "Na", "Na", "Na", "Na", "Na", "Na", "Na", "Na", "Na", "Na", "Na", "Na", "Na", "Na", "Na", "Na", "Na", "Na", "Na", "Na", "Na", "Na", "Na", "Na", "Na", "Na", "Na"], "positions_angstrom": [[-8.486, 5.568, 19.67], [-2.801, 5.564, 19.674], [-14.175, 5.563, 19.694], [-11.458, 2.707, 19.672], [-5.773, 2.712, 19.67], [-0.084, 2.707, 19.695], [-8.276, 2.937, 19.956], [-2.601, 2.936, 19.96], [-13.948, 2.936, 19.938], [-5.983, 0.081, 19.956], [-0.311, 0.08, 19.939], [-11.659, 0.079, 19.959], [-9.782, 1.243, 18.145], [-4.089, 1.245, 18.149], [-15.483, 1.234, 18.156], [-10.17, 4.102, 18.149], [-4.477, 4.1, 18.146], [-15.885, 4.091, 18.158], [-8.565, 2.858, 17.878], [-2.865, 2.858, 17.88], [-14.269, 2.856, 17.883], [-11.395, 5.715, 17.879], [-5.695, 5.715, 17.878], [-17.1, 5.713, 17.883], [-7.348, 4.511, 17.663], [-1.652, 4.51, 17.66], [-13.049, 4.512, 17.662], [-6.911, 1.654, 17.663], [-1.21, 1.656, 17.664], [-12.608, 1.653, 17.66], [-8.538, 0.149, 15.781], [-2.833, 0.149, 15.784], [-14.24, 0.148, 15.79], [-5.722, 3.005, 15.781], [-0.02, 3.004, 15.79], [-11.427, 3.005, 15.784], [-8.906, 2.784, 15.861], [-3.208, 2.781, 15.862], [-14.611, 2.783, 15.864], [-11.051, 5.638, 15.861], [-5.352, 5.642, 15.861], [-16.758, 5.64, 15.865], [-6.952, 1.597, 14.119], [-1.248, 1.597, 14.121], [-12.654, 1.598, 14.12], [-7.307, 4.454, 14.12], [-1.605, 4.454, 14.12], [-13.011, 4.454, 14.122], [-11.414, -0.005, 13.799], [-5.709, -0.005, 13.798], [-0.006, -0.005, 13.8], [-8.549, 2.851, 13.797], [-2.845, 2.851, 13.799], [-14.253, 2.85, 13.8], [-10.175, 4.085, 13.575], [-4.473, 4.084, 13.576], [-15.879, 4.085, 13.576], [-9.785, 1.228, 13.575], [-4.083, 1.228, 13.574], [-15.489, 1.228, 13.575], [-8.586, 5.56, 11.784], [-2.883, 5.56, 11.784], [-14.289, 5.56, 11.784], [-11.375, 2.703, 11.784], [-5.672, 2.703, 11.784], [-17.078, 2.703, 11.784], [-8.171, 2.931, 11.784], [-2.467, 2.931, 11.784], [-13.874, 2.931, 11.784], [-6.088, 0.074, 11.784], [-0.384, 0.074, 11.784], [-11.791, 0.074, 11.784], [-9.791, 1.237, 10.038], [-4.088, 1.237, 10.038], [-15.494, 1.237, 10.038], [-10.172, 4.093, 10.038], [-4.469, 4.093, 10.038], [-15.875, 4.093, 10.038], [-8.551, 2.852, 9.778], [-2.848, 2.852, 9.778], [-14.254, 2.852, 9.778], [-11.411, 5.71, 9.778], [-5.708, 5.71, 9.778], [-0.005, 5.71, 9.778], [-7.317, 4.468, 9.465], [-1.613, 4.468, 9.465], [-13.02, 4.468, 9.465], [-6.943, 1.611, 9.466], [-1.24, 1.611, 9.466], [-12.646, 1.611, 9.466], [-8.513, 0.133, 7.699], [-2.81, 0.133, 7.699], [-14.216, 0.133, 7.699], [-5.745, 2.99, 7.7], [-0.042, 2.99, 7.7], [-11.449, 2.99, 7.7], [-8.916, 2.801, 7.757], [-3.213, 2.801, 7.757], [-14.619, 2.801, 7.757], [-11.046, 5.659, 7.757], [-5.343, 5.659, 7.757], [-16.749, 5.659, 7.757], [-7.003, 1.556, 5.961], [-1.3, 1.556, 5.961], [-12.706, 1.556, 5.961], [-7.255, 4.413, 5.962], [-1.552, 4.413, 5.962], [-12.959, 4.413, 5.962], [-11.356, 0.02, 5.772], [-5.652, 0.02, 5.772], [-17.059, 0.02, 5.772], [-8.606, 2.876, 5.772], [-2.902, 2.876, 5.772], [-14.309, 2.876, 5.772], [-10.206, 4.08, 5.502], [-4.503, 4.08, 5.502], [-15.909, 4.08, 5.502], [-9.755, 1.223, 5.5], [-4.052, 1.223, 5.5], [-15.458, 1.223, 5.5], [-17.288, 5.627, 22.133], [-20.079, 8.497, 22.188], [-22.93, 5.649, 22.2], [-25.557, 8.503, 22.199], [-28.403, 5.639, 22.187], [-31.199, 8.477, 22.131], [-31.461, 5.624, 23.964], [-17.019, 8.486, 23.96], [-16.936, 5.64, 26.091], [-19.238, 8.5, 26.186], [-20.594, 5.638, 24.911], [-23.045, 8.497, 25.29], [-25.432, 5.641, 25.295], [-27.891, 8.493, 24.904], [-29.241, 5.64, 26.188], [-31.553, 8.493, 26.095], [-18.892, 5.652, 28.791], [-21.03, 8.509, 28.791], [-23.169, 5.652, 28.791], [-25.308, 8.509, 28.791], [-27.446, 5.652, 28.791], [-29.585, 8.509, 28.791], [-31.724, 5.652, 28.791], [-16.753, 8.509, 28.791], [-16.753, 5.652, 31.768], [-18.892, 8.509, 31.768], [-21.03, 5.652, 31.768], [-23.169, 8.509, 31.768], [-25.308, 5.652, 31.768], [-27.446, 8.509, 31.768], [-29.585, 5.652, 31.768], [-31.724, 8.509, 31.768]]}, "structure_relaxed_by_DFT": {"cell_angstrom": [[0.0, 5.713, 0.0], [-17.11, 0.0, 0.0], [0.0, 0.0, 37.268]], "elements": ["Sr", "Sr", "Sr", "Sr", "Sr", "Sr", "O", "O", "O", "O", "O", "O", "O", "O", "O", "O", "O", "O", "Sn", "Sn", "Sn", "Sn", "Sn", "Sn", "O", "O", "O", "O", "O", "O", "Sr", "Sr", "Sr", "Sr", "Sr", "Sr", "O", "O", "O", "O", "O", "O", "O", "O", "O", "O", "O", "O", "Sn", "Sn", "Sn", "Sn", "Sn", "Sn", "O", "O", "O", "O", "O", "O", "Sr", "Sr", "Sr", "Sr", "Sr", "Sr", "O", "O", "O", "O", "O", "O", "O", "O", "O", "O", "O", "O", "Sn", "Sn", "Sn", "Sn", "Sn", "Sn", "O", "O", "O", "O", "O", "O", "Sr", "Sr", "Sr", "Sr", "Sr", "Sr", "O", "O", "O", "O", "O", "O", "O", "O", "O", "O", "O", "O", "Sn", "Sn", "Sn", "Sn", "Sn", "Sn", "O", "O", "O", "O", "O", "O", "Na", "Na", "Na", "Na", "Na", "Na", "Na", "Na", "Na", "Na", "Na", "Na", "Na", "Na", "Na", "Na", "Na", "Na", "Na", "Na", "Na", "Na", "Na", "Na", "Na", "Na", "Na", "Na", "Na", "Na", "Na", "Na"], "positions_angstrom": [[-8.495, 5.558, 19.669], [-2.82, 5.555, 19.675], [-14.168, 5.557, 19.704], [-11.432, 2.697, 19.676], [-5.759, 2.701, 19.668], [-0.084, 2.702, 19.703], [-8.276, 2.931, 19.896], [-2.617, 2.929, 19.904], [-13.92, 2.939, 19.89], [-5.979, 0.074, 19.897], [-0.334, 0.083, 19.889], [-11.634, 0.072, 19.904], [-9.751, 1.212, 18.072], [-4.064, 1.214, 18.074], [-15.462, 1.213, 18.118], [-10.19, 4.07, 18.074], [-4.501, 4.07, 18.073], [-15.899, 4.072, 18.118], [-8.555, 2.854, 17.85], [-2.86, 2.854, 17.854], [-14.259, 2.855, 17.869], [-11.394, 5.71, 17.854], [-5.699, 5.71, 17.85], [-17.104, 5.712, 17.869], [-7.358, 4.517, 17.608], [-1.657, 4.512, 17.611], [-13.053, 4.517, 17.609], [-6.896, 1.66, 17.608], [-1.201, 1.66, 17.608], [-12.596, 1.656, 17.612], [-8.539, 0.152, 15.781], [-2.833, 0.154, 15.79], [-14.237, 0.154, 15.798], [-5.717, 3.008, 15.781], [-0.018, 3.011, 15.797], [-11.423, 3.01, 15.789], [-8.904, 2.785, 15.826], [-3.206, 2.785, 15.828], [-14.614, 2.784, 15.842], [-11.05, 5.641, 15.828], [-5.352, 5.642, 15.826], [-16.752, 5.64, 15.841], [-6.943, 1.609, 14.092], [-1.236, 1.611, 14.099], [-12.646, 1.612, 14.098], [-7.314, 4.466, 14.092], [-1.61, 4.468, 14.097], [-13.02, 4.467, 14.098], [-11.412, -0.001, 13.797], [-5.707, -0.002, 13.795], [-0.003, -0.001, 13.801], [-8.55, 2.855, 13.795], [-2.844, 2.855, 13.797], [-14.253, 2.855, 13.801], [-10.175, 4.09, 13.548], [-4.47, 4.089, 13.547], [-15.879, 4.088, 13.552], [-9.787, 1.233, 13.548], [-4.082, 1.234, 13.548], [-15.488, 1.232, 13.552], [-8.586, 5.56, 11.784], [-2.883, 5.56, 11.784], [-14.289, 5.56, 11.784], [-11.375, 2.703, 11.784], [-5.672, 2.703, 11.784], [-17.078, 2.703, 11.784], [-8.171, 2.931, 11.784], [-2.467, 2.931, 11.784], [-13.874, 2.931, 11.784], [-6.088, 0.074, 11.784], [-0.384, 0.074, 11.784], [-11.791, 0.074, 11.784], [-9.791, 1.237, 10.038], [-4.088, 1.237, 10.038], [-15.494, 1.237, 10.038], [-10.172, 4.093, 10.038], [-4.469, 4.093, 10.038], [-15.875, 4.093, 10.038], [-8.551, 2.852, 9.778], [-2.848, 2.852, 9.778], [-14.254, 2.852, 9.778], [-11.411, 5.71, 9.778], [-5.708, 5.71, 9.778], [-0.005, 5.71, 9.778], [-7.317, 4.468, 9.465], [-1.613, 4.468, 9.465], [-13.02, 4.468, 9.465], [-6.943, 1.611, 9.466], [-1.24, 1.611, 9.466], [-12.646, 1.611, 9.466], [-8.513, 0.133, 7.699], [-2.81, 0.133, 7.699], [-14.216, 0.133, 7.699], [-5.745, 2.99, 7.7], [-0.042, 2.99, 7.7], [-11.449, 2.99, 7.7], [-8.916, 2.801, 7.757], [-3.213, 2.801, 7.757], [-14.619, 2.801, 7.757], [-11.046, 5.659, 7.757], [-5.343, 5.659, 7.757], [-16.749, 5.659, 7.757], [-7.003, 1.556, 5.961], [-1.3, 1.556, 5.961], [-12.706, 1.556, 5.961], [-7.255, 4.413, 5.962], [-1.552, 4.413, 5.962], [-12.959, 4.413, 5.962], [-11.356, 0.02, 5.772], [-5.652, 0.02, 5.772], [-17.059, 0.02, 5.772], [-8.606, 2.876, 5.772], [-2.902, 2.876, 5.772], [-14.309, 2.876, 5.772], [-10.206, 4.08, 5.502], [-4.503, 4.08, 5.502], [-15.909, 4.08, 5.502], [-9.755, 1.223, 5.5], [-4.052, 1.223, 5.5], [-15.458, 1.223, 5.5], [-17.355, 5.651, 22.117], [-20.06, 8.508, 22.182], [-22.944, 5.654, 22.176], [-25.533, 8.51, 22.175], [-28.417, 5.65, 22.182], [-31.118, 8.502, 22.117], [-31.542, 5.645, 23.892], [-16.934, 8.506, 23.891], [-16.932, 5.643, 26.092], [-19.192, 8.493, 26.152], [-20.536, 5.642, 24.773], [-23.012, 8.502, 25.182], [-25.471, 5.645, 25.181], [-27.947, 8.498, 24.769], [-29.287, 5.635, 26.152], [-31.548, 8.497, 26.094], [-18.892, 5.651, 28.796], [-21.031, 8.508, 28.796], [-23.17, 5.651, 28.796], [-25.308, 8.508, 28.796], [-27.447, 5.651, 28.796], [-29.586, 8.508, 28.796], [-31.724, 5.651, 28.796], [-16.754, 8.508, 28.796], [-16.754, 5.651, 31.772], [-18.892, 8.508, 31.772], [-21.031, 5.651, 31.772], [-23.17, 8.508, 31.772], [-25.308, 5.651, 31.772], [-27.447, 8.508, 31.772], [-29.586, 5.651, 31.772], [-31.724, 8.508, 31.772]]}, "work_of_adhesion_is_capped": "The calculated work to part is larger than the metal's own work of cohesion, so the work of adhesion is the latter. The work to part is the interface's, and a margin of under about 0.1 J/m² doesn't settle which would break first.", "notes_on_the_results": {"warnings": ["The first layer's atoms have moved sideways against one another by 0.9 Å in rms, so that layer has turned or rearranged under the rest of the film, and the results are for that structure. In PET-MAD this placing takes 0.57 J/m² to part, against a median of 0.53 for all 16.", "By PET-MAD's energies of known phases, these two would react, by 0.24 eV an atom. This is their contact before any new phase has grown."]}, "run_times": ["search of a film's placings with PET-MAD (152 atoms): 158 s on 16 vCPUs (AMD EPYC).", "r²SCAN+rVV10 relaxation of a slab, 5 runs (32 to 152 atoms): 29 to 285 s each on 16 vCPUs (AMD EPYC).", "r²SCAN+rVV10 levels of a slab (152 atoms): 120 s on 16 vCPUs (AMD EPYC)."]}